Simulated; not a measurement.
{"material": "amorphous Hf₀.₇Dy₀.₃O₁.₈₅ on 4H-SiC", "family": "amorphous insulators on GaN and silicon carbide", "design": {"channel": "4H-SiC", "host": "Hf", "guest": "Dy", "share": 0.3, "nitrogen": 0}, "what": "one cell of amorphous Hf₀.₇Dy₀.₃O₁.₈₅", "formula": "Dy10Hf24O63", "method": "Quenched from the melt with the learned potential PET-MAD, which also gave the vibrations, and relaxed with its cell in r²SCAN (our DFT code). The gap with vibrations is from one snapshot, so its difference from the gap at rest is noisy. A gap is at Γ. It passes over one filled level for every 20 anions, and up to as many empty ones that are spread over fewer than ten atoms. The optical permittivity is from r²SCAN in VASP.", "check_against_measurements": {"summary": "Barriers for holes were compared with 18 photoemission values from three groups, mostly of simple oxides on GaN. A change of insulator within one group's values was 0.63 eV off, against 1.03 eV for predicting no change, but among the metal oxides alone it was hardly better than predicting no change. Barriers for electrons failed the same check (1.6 eV off, no better than no change), and oxynitrides, the interface's own dipole and the other properties are unchecked.", "properties": {"barrier for holes": {"bar": "missed, with an error in a change of 0.63 eV, where 0.5 was allowed and predicting no change gives 1.03", "least_change_taken_as_resolved": "0.65 eV"}}, "failed": {"barrier for electrons": "an error in a change of 1.63 eV, against a bar of 0.50 and 1.60 for predicting no change"}}, "known_limit": "Against 12 measured cases on GaN and SiC, ten of this method's conduction edges were within about 0.8 eV, as often high as low. MgO's was about 3 eV too low, and that of an oxide of Al and Ti 1.5 eV too high. So a change in the barrier for electrons between insulators was no better than predicting none. Where our DFT code holds a lanthanide's 4f shell in the core, it uses pslibrary's PAW files with an added f projector. That projector was set by agreement with VASP, so a repeat in VASP isn't wholly independent.", "caveats": ["The learned potential treated Dy as Y. DFT has Dy with its 4f shell in the core, so the edges leave out any 4f levels.", "By our own rule, a cell is partly crystallised if its cations' strongest Bragg peak is over half a perfect crystal's. Glassy ones have 0.15 to 0.4 of it, and some lie between.", "The hybrid's gaps of these glasses can miss those of real films by about 2 eV either way. Silica's is 9.9 eV against a measured 8.9 (Afanas'ev and Stesmans, 2000), and MgO's barriers on GaN are 2.3 eV for holes and 0.1 for electrons, against a measured 1.2 and 2.8 (Supardan and colleagues, 2019)."], "quench_ps": 13.8, "partly_crystallised": false, "density_g_cm3": 8.651, "optical_permittivity_zz": 3.969, "gap_ev": {"r2scan": 4.439, "hse06": 5.485, "dielectric_dependent_pbe0": 6.252, "dielectric_dependent_pbe0_with_vibrations": 5.966}, "cations": {"Dy": {"anions_around": 7.0, "median_bond_angstrom": 2.323}, "Hf": {"anions_around": 6.125, "median_bond_angstrom": 2.09}}, "largest_force_left_ev_angstrom": 0.041, "structure_from_learned_potential": {"lattice_angstrom": [[11.006, 0.0, 0.0], [0.0, 11.006, 0.0], [0.0, 0.0, 11.006]], "sites_fractional": [["O", 0.1511, 0.7736, 0.6317], ["O", 0.5709, 0.8932, 0.1125], ["O", 0.9622, 0.5617, 0.198], ["O", 0.6014, 0.1365, 0.339], ["Dy", 0.3114, 0.7223, 0.4701], ["O", 0.1651, 0.1812, 0.2507], ["O", 0.6969, 0.6158, 0.1491], ["Dy", 0.5875, 0.4876, 0.2746], ["Hf", 0.7504, 0.2729, 0.7279], ["O", 0.1003, 0.3104, 0.7441], ["O", 0.3253, 0.153, 0.4086], ["Dy", 0.2467, 0.9552, 0.6381], ["O", 0.6795, 0.4711, 0.9434], ["O", 0.3266, 0.3411, 0.6753], ["O", 0.8809, 0.6135, 0.4081], ["Dy", 0.4855, 0.1361, 0.7852], ["O", 0.642, 0.7263, 0.64], ["O", 0.1447, 0.7304, 0.1664], ["Hf", 0.2635, 0.3164, 0.8557], ["Hf", 0.0379, 0.4645, 0.3354], ["O", 0.1921, 0.3858, 0.4275], ["O", 0.3822, 0.6608, 0.9688], ["Hf", 0.8885, 0.0047, 0.5156], ["O", 0.1826, 0.2185, 0.9887], ["Hf", 0.502, 0.492, 0.9535], ["Hf", 0.2211, 0.0097, 0.2958], ["Hf", 0.0109, 0.743, 0.2812], ["O", 0.5759, 0.2441, 0.6327], ["Dy", 0.0033, 0.9424, 0.0819], ["O", 0.4587, 0.3589, 0.411], ["O", 0.4466, 0.0426, 0.5963], ["O", 0.056, 0.0348, 0.6092], ["O", 0.966, 0.385, 0.0121], ["Dy", 0.2738, 0.5941, 0.1228], ["Hf", 0.0033, 0.4692, 0.8478], ["Hf", 0.8254, 0.5012, 0.0817], ["Hf", 0.726, 0.7915, 0.0942], ["O", 0.6788, 0.4464, 0.6663], ["Hf", 0.5074, 0.8232, 0.2807], ["O", 0.722, 0.9266, 0.5405], ["O", 0.4377, 0.328, 0.9001], ["Hf", 0.0179, 0.6706, 0.5647], ["Hf", 0.3024, 0.3021, 0.3001], ["Hf", 0.7759, 0.225, 0.2918], ["Hf", 0.1797, 0.4246, 0.6013], ["O", 0.8536, 0.1452, 0.6418], ["O", 0.0618, 0.0178, 0.8845], ["O", 0.3871, 0.7963, 0.6562], ["O", 0.8872, 0.2068, 0.8585], ["O", 0.5618, 0.9514, 0.7933], ["O", 0.8977, 0.7905, 0.148], ["O", 0.2844, 0.8747, 0.8578], ["O", 0.1761, 0.4175, 0.199], ["O", 0.754, 0.3308, 0.4383], ["O", 0.4788, 0.5583, 0.7814], ["Hf", 0.2429, 0.0302, 0.9422], ["Dy", 0.7208, 0.6141, 0.7927], ["O", 0.0963, 0.562, 0.7091], ["O", 0.3081, 0.5591, 0.587], ["Hf", 0.7414, 0.7411, 0.4745], ["O", 0.8512, 0.6424, 0.6348], ["O", 0.2017, 0.9809, 0.1085], ["O", 0.4481, 0.4819, 0.1306], ["O", 0.5044, 0.8169, 0.4553], ["O", 0.9521, 0.3179, 0.2731], ["O", 0.6496, 0.7362, 0.937], ["O", 0.0546, 0.9263, 0.2836], ["O", 0.6843, 0.1467, 0.128], ["O", 0.4053, 0.9746, 0.2534], ["O", 0.2709, 0.1258, 0.7808], ["O", 0.6898, 0.798, 0.2994], ["O", 0.6613, 0.1886, 0.8632], ["O", 0.7312, 0.3806, 0.1879], ["O", 0.9285, 0.8216, 0.4773], ["O", 0.1214, 0.6402, 0.4056], ["O", 0.867, 0.0902, 0.3677], ["Dy", 0.2852, 0.6665, 0.7747], ["Hf", 0.4946, 0.1778, 0.4748], ["O", 0.1977, 0.4797, 0.9067], ["O", 0.6528, 0.5691, 0.4525], ["O", 0.9344, 0.1343, 0.1001], ["Hf", 0.5088, 0.0928, 0.1512], ["O", 0.4145, 0.2361, 0.1751], ["Hf", 0.5508, 0.881, 0.6268], ["Hf", 0.0603, 0.2671, 0.1221], ["Hf", 0.8066, 0.477, 0.5322], ["Dy", 0.4889, 0.4533, 0.6108], ["O", 0.2493, 0.9071, 0.4437], ["O", 0.4295, 0.0533, 0.9836], ["O", 0.9978, 0.4568, 0.5217], ["O", 0.8917, 0.5924, 0.9195], ["Dy", 0.4795, 0.8437, 0.9351], ["O", 0.3986, 0.6803, 0.2776], ["O", 0.807, 0.9418, 0.9931], ["Hf", 0.0204, 0.1408, 0.7548], ["Hf", 0.7864, 0.1161, 0.9828], ["O", 0.8792, 0.4086, 0.7289]]}, "structure_after_r2scan": {"lattice_angstrom": [[10.932, -0.256, -0.356], [-0.256, 11.094, -0.099], [-0.356, -0.099, 10.966]], "sites_fractional": [["O", 0.1609, 0.7729, 0.6246], ["O", 0.5614, 0.8895, 0.1178], ["O", 0.962, 0.5536, 0.2041], ["O", 0.6041, 0.1385, 0.34], ["Dy", 0.3101, 0.725, 0.4734], ["O", 0.1638, 0.1774, 0.2434], ["O", 0.7024, 0.6013, 0.149], ["Dy", 0.6062, 0.474, 0.2779], ["Hf", 0.7532, 0.272, 0.7323], ["O", 0.1019, 0.3122, 0.7448], ["O", 0.3221, 0.1516, 0.411], ["Dy", 0.2463, 0.9578, 0.6362], ["O", 0.6862, 0.473, 0.9348], ["O", 0.3273, 0.348, 0.6845], ["O", 0.8609, 0.6193, 0.4193], ["Dy", 0.4836, 0.1444, 0.7881], ["O", 0.6577, 0.7449, 0.652], ["O", 0.1392, 0.7241, 0.1298], ["Hf", 0.2684, 0.3198, 0.8631], ["Hf", 0.0461, 0.455, 0.3344], ["O", 0.193, 0.3766, 0.4327], ["O", 0.3813, 0.6692, 0.9651], ["Hf", 0.8836, 0.0099, 0.5159], ["O", 0.1771, 0.2152, 0.9836], ["Hf", 0.5151, 0.5199, 0.9605], ["Hf", 0.2217, 0.01, 0.2935], ["Hf", 0.028, 0.7306, 0.2544], ["O", 0.5788, 0.2443, 0.635], ["Dy", 0.9966, 0.9334, 0.068], ["O", 0.4613, 0.3526, 0.4185], ["O", 0.4468, 0.044, 0.599], ["O", 0.0564, 0.0385, 0.6118], ["O", 0.9642, 0.382, 0.0058], ["Dy", 0.2747, 0.5879, 0.1096], ["Hf", 0.0099, 0.4753, 0.8487], ["Hf", 0.8245, 0.4916, 0.0721], ["Hf", 0.7143, 0.7806, 0.109], ["O", 0.6828, 0.4487, 0.6726], ["Hf", 0.4938, 0.8255, 0.2827], ["O", 0.7125, 0.9388, 0.5315], ["O", 0.4418, 0.3489, 0.9132], ["Hf", 0.0124, 0.6756, 0.56], ["Hf", 0.3023, 0.3009, 0.3036], ["Hf", 0.7789, 0.2232, 0.2871], ["Hf", 0.1777, 0.425, 0.6056], ["O", 0.8529, 0.1493, 0.6373], ["O", 0.0578, 0.0073, 0.8791], ["O", 0.3981, 0.8018, 0.6636], ["O", 0.8854, 0.1882, 0.8587], ["O", 0.575, 0.9681, 0.8006], ["O", 0.8919, 0.7787, 0.1388], ["O", 0.2847, 0.8796, 0.8509], ["O", 0.1791, 0.4144, 0.2011], ["O", 0.747, 0.3447, 0.4198], ["O", 0.486, 0.5666, 0.7816], ["Hf", 0.2406, 0.0279, 0.9404], ["Dy", 0.7244, 0.6195, 0.7946], ["O", 0.1049, 0.564, 0.712], ["O", 0.3079, 0.5602, 0.5855], ["Hf", 0.7326, 0.7428, 0.48], ["O", 0.8621, 0.6344, 0.6499], ["O", 0.2023, 0.9798, 0.1049], ["O", 0.4569, 0.4992, 0.1358], ["O", 0.506, 0.8122, 0.4592], ["O", 0.9552, 0.3092, 0.265], ["O", 0.6308, 0.7166, 0.9485], ["O", 0.0569, 0.9153, 0.271], ["O", 0.6862, 0.1367, 0.1278], ["O", 0.4061, 0.9807, 0.2606], ["O", 0.2694, 0.1306, 0.7848], ["O", 0.676, 0.7847, 0.2998], ["O", 0.6612, 0.2049, 0.8706], ["O", 0.734, 0.3701, 0.1745], ["O", 0.9167, 0.8271, 0.5029], ["O", 0.1151, 0.6424, 0.4003], ["O", 0.8695, 0.091, 0.3643], ["Dy", 0.291, 0.6703, 0.7699], ["Hf", 0.4982, 0.1752, 0.474], ["O", 0.1998, 0.4768, 0.9211], ["O", 0.6396, 0.5677, 0.4652], ["O", 0.9346, 0.1217, 0.0907], ["Hf", 0.5077, 0.0967, 0.1579], ["O", 0.4182, 0.2395, 0.184], ["Hf", 0.5586, 0.8917, 0.6312], ["Hf", 0.0579, 0.2614, 0.1124], ["Hf", 0.8049, 0.4801, 0.5378], ["Dy", 0.4891, 0.4565, 0.6118], ["O", 0.2506, 0.9076, 0.442], ["O", 0.4319, 0.0578, 0.9834], ["O", 0.9979, 0.4622, 0.5144], ["O", 0.901, 0.5916, 0.9186], ["Dy", 0.4814, 0.8529, 0.9297], ["O", 0.3688, 0.6946, 0.2752], ["O", 0.7889, 0.9296, 0.9952], ["Hf", 0.0221, 0.141, 0.7578], ["Hf", 0.7765, 0.1029, 0.9789], ["O", 0.8889, 0.3997, 0.723]]}, "run_times": ["r²SCAN and HSE06 on the channel's crystal in our DFT code (8 atoms): 8 s on 16 vCPUs (Intel Xeon).", "melt, quench and vibrations of the glass with PET-MAD, 6 runs (97 atoms): 1,526 to 1,654 s each on 4 vCPUs (AMD EPYC).", "r²SCAN relaxation of the glass in our DFT code, 6 runs (97 atoms): 229 to 455 s each on 16 vCPUs (Intel Xeon).", "levels of the glass in our DFT code, once with HSE06 and twice with dielectric-dependent PBE0, 6 runs (97 atoms): 571 to 974 s each on 16 vCPUs (Intel Xeon).", "melt and quench of the insulator on the channel with PET-MAD, 10 runs (274 atoms): 1,124 to 3,062 s each on 16 vCPUs (AMD EPYC).", "r²SCAN relaxation of the stack in our DFT code, 10 runs (370 atoms): 253 to 727 s each on 16 vCPUs (Intel Xeon)."]}